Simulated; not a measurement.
{"formula": "Ti4IrSb2", "space_group": "I4/mcm", "property": "orbital make-up of the electronic states", "method": {"name": "r²SCAN, with Löwdin's projections of the states", "program": "our DFT code", "known_error": "In our tests on 61 crystals, our DFT code and VASP agreed within 0.05 eV on a centre and 1 point on a share nine times in ten, but another choice of orbitals often changes a share by 10 to 60% of itself, and typically moves a centre by 0.1 eV, or by 0.3 for an early metal's d and 0.7 for a metal's p."}, "notes": ["Our DFT code projects the states on free atoms' orbitals, made orthogonal by Löwdin's method, and our own script averages over energy, so counts and shares are approximate.", "A shell's centre is the mean energy of the middle 80% of its filled states, over all its element's atoms, and its marks are the means around their 10% and 90% points. Its count includes its share of the bonds, so a formally empty shell has one too.", "Energies are from the Fermi level, and states are counted down to −12 eV, or −17 for Ti 3d, Sb 5s and Sb 5p. A shell may have gaps between its marks, so its centre is a mean and needn't be a level. Weight in a distant band can pull a mark far out, and the centre too.", "Densities of states are of both spins, and are converged to about 5%, except beside narrow peaks and in dips. Those at the Fermi level are averaged over about 0.1 eV, so beside a steep edge they take in its tail.", "The rest of the states lies in shells that aren't named, such as most elements' outer s, or in no orbital, as between the atoms. Most metals' empty p shells aren't projected on, so their neighbours' counts and shares take in part of that weight.", "These states are calculated without spin–orbit coupling, which would split Ir 5d and Sb 5p."], "caution": "The crystal's structure or ground state is in some doubt; see the notes after the results.", "values": {"filled_shells": {"Ti 3d": {"electrons_per_atom": 2.9, "centre_eV": -1.86, "lower_mark_eV": -4.7, "upper_mark_eV": -0.4}, "Ir 5d": {"electrons_per_atom": 7.9, "centre_eV": -3.85, "lower_mark_eV": -5.5, "upper_mark_eV": -1.6}, "Sb 5s": {"electrons_per_atom": 1.6, "centre_eV": -9.91, "lower_mark_eV": -10.7, "upper_mark_eV": -6.7}, "Sb 5p": {"electrons_per_atom": 3.8, "centre_eV": -3.18, "lower_mark_eV": -5.1, "upper_mark_eV": -1.2}}, "states_at_the_fermi_level_per_eV_per_atom": 0.47, "mean_states_per_eV_per_atom_in_ranges_from_the_fermi_level": {"−1.5 to 0 eV": 0.85, "−0.3 to 0 eV": 0.53, "0 to 0.3 eV": 0.88, "0 to 1.5 eV": 1.13}, "shares_at_the_fermi_level_percent": {"Ti 3d": 81, "Ir 5d": 9, "Sb 5p": 4, "the rest": 6}, "states_at_the_fermi_level_per_eV_per_atom_of_its_element": {"Ti 3d": 0.67, "Ir 5d": 0.29, "Sb 5s": 0.003, "Sb 5p": 0.063}}, "structure": {"cell": {"a": 10.391, "c": 5.089}, "sites": [["Ti", "16k", 0.0833, 0.2067, 0], ["Ir", "4a", 0, 0, 0.25], ["Sb", "8h", 0.1458, 0.6458, 0]], "relaxed_in": "r²SCAN", "starting_structure": "a calculated one, made by putting other elements into a structure from the Materials Project or the Crystallography Open Database and relaxing it with the learned potential PET-OMat"}, "ground_state": {"method": "r²SCAN", "program": "our DFT code", "energy_above_hull_meV_per_atom": 55, "magnetic_order": "antiferromagnetic"}, "notes_on_the_results": {"notes": ["Within 1.5 eV of the Fermi level the density of states, per eV and atom and averaged over about 0.1 eV, is highest (1.55) at the upper end of that range. Within 1.5 eV of the Fermi level it is lowest (0.44) at −0.10 eV.", "The remaining notes are on the crystal's structure and ground state.", "DFT often gives a metal weak moments that the real one lacks, so this one's may not be real."]}, "run_times": {"this_property": ["Our DFT code, r²SCAN single point with density of states (28 atoms, 112 k-points, 637-point k-mesh for the density of states, spin-polarised): 3.3 min on 16 vCPUs (AMD EPYC)."]}}